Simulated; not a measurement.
{"formula": "CsKAgI3", "space_group": "P2_1/m", "property": "relaxed structure and formation energy", "method": {"name": "r²SCAN+rVV10", "program": "our DFT code"}, "notes": ["A learned potential took the relaxation's first steps, and DFT finished it. No distortion of lower symmetry was looked for, except any that an order of spins or orbitals brings, so the crystal may be unstable against one.", "The values with spin–orbit coupling rest on a further run, with no atom moved. All the others leave it out. In our tests on six compounds, our DFT code and VASP differed by 0.01 eV per atom on average in the coupling's effect on the formation energy.", "The hull is built from a list of measured and predicted phases of these elements, in the same method. Most of those were relaxed by a learned potential and then loosely by DFT, which in a few left the potential's cell as it was.", "In our tests the cohesive energies of 22 transition metals missed by 0.4 eV per atom on average, and a compound carries its elements' errors in proportion.", "A label such as I1 counts that element's sites, in the structure's order.", "The formation energy is relative to bcc Cs, bcc K, fcc Ag and solid I₂.", "Our list of phases has no other structure of this formula, so none was compared.", "r²SCAN+rVV10 puts Cu's and Ag's filled d levels too high, so such a compound's gap is typically 1 to 2 eV too narrow, and can close.", "With spin–orbit coupling a gap in r²SCAN+rVV10 is usually too narrow, so it needn't be nearer the real one than the gap without."], "values": {"formation_energy_eV_per_atom": -1.233, "energy_above_hull_meV_per_atom": 27, "cohesive_energy_eV_per_atom": 2.77, "band_gap_eV": 3.04, "gap_is_direct": true, "least_direct_gap_eV": 3.04, "density_g_per_cm3": 4.19, "volume_Å3_per_atom": 43.63, "magnetic_order": "none", "formation_energy_with_spin_orbit_eV_per_atom": -1.219, "band_gap_with_spin_orbit_eV": 2.79, "least_direct_gap_with_spin_orbit_eV": 2.79, "dimensions_of_bonding": 3, "is_polar": false, "nearest_neighbours_Å": {"Ag–I": 2.84, "K–I": 3.42, "Cs–I": 3.75}, "neighbours": {"Cs": "7 I (2 at 3.75, 2 at 3.85 and 3 at 3.92 Å)", "K": "6 I at 3.42 to 3.49 Å [KI₆ octahedron, angles 84 to 97°]", "Ag": "4 I (1 at 2.84, 1 at 2.87 and 2 at 2.93 Å) and 2 Ag at 3.18 Å [AgI₄ tetrahedron, angles 105 to 114°]", "I1": "1 Ag at 2.84 Å, 2 K at 3.48 Å and 3 Cs (2 at 3.85 and 1 at 3.92 Å)", "I2": "3 K (2 at 3.42 and 1 at 3.44 Å) and 2 Cs at 3.75 Å", "I3": "3 Ag (1 at 2.87 and 2 at 2.93 Å), 1 K at 3.49 Å and 2 Cs at 3.92 Å"}, "lowest_mixture_of_other_formulas": [{"formula": "KI", "space_group": "Fm-3m", "share_of_atoms": 0.333, "formation_energy_eV_per_atom": -1.693, "structure_is_from": "the Materials Project"}, {"formula": "CsAg2I3", "space_group": "Pnma", "share_of_atoms": 0.333, "formation_energy_eV_per_atom": -0.788, "structure_is_from": "the Materials Project"}, {"formula": "Cs2AgI3", "space_group": "Pnma", "share_of_atoms": 0.333, "formation_energy_eV_per_atom": -1.296, "structure_is_from": "the Materials Project"}], "energy_above_that_mixture_meV_per_atom": 27}, "structure": {"cell": {"a": 10.59, "b": 4.786, "c": 10.705, "beta": 105.21}, "sites": [["Cs", "2e", 0.1989, 0.25, 0.2382], ["K", "2e", 0.6637, 0.25, 0.1346], ["Ag", "2e", 0.072, 0.25, 0.5882], ["I", "2e", 0.0954, 0.25, 0.8587], ["I", "2e", 0.543, 0.25, 0.8035], ["I", "2e", 0.795, 0.25, 0.4701]], "relaxed_in": "r²SCAN+rVV10", "before_relaxation": {"source": "a calculated one from the Alexandria database", "space_group": "P2_1/m", "cell": {"a": 10.908, "b": 4.908, "c": 11.208, "beta": 103.28}, "sites": [["Cs", "2e", 0.1869, 0.25, 0.2224], ["K", "2e", 0.6551, 0.25, 0.1483], ["Ag", "2e", 0.078, 0.25, 0.5925], ["I", "2e", 0.1029, 0.25, 0.85], ["I", "2e", 0.5648, 0.25, 0.8263], ["I", "2e", 0.8079, 0.25, 0.4799]]}}, "notes_on_the_results": {"notes": ["Through its 4 I, Ag shares edges with 2 Ag, and corners with 2 Ag (Ag–I–Ag 110°). That count leaves out Cs and K.", "No moments survive from a start with parallel spins.", "The band gap is direct, at Γ."], "on_the_method": {"known_error": "On compounds with a large volume per atom in our tests, it missed measured formation enthalpies by 0.06 eV per atom and volumes by 1.7% on average. Its competing phases and elements may have used any of our builds. Put on one zero, their energies agreed within 0.13 meV per atom in nine of ten, but about one magnetic run in fifty ended in another state."}}, "run_times": {"relaxation_and_ground_state": ["The learned potential PET-MAD, first guess at the structure, which DFT may not use (12 atoms): 9 s on 4 vCPUs (AMD EPYC).", "Our DFT code, r²SCAN+rVV10 single point, 2 runs (12 atoms): 14 s (12 k-points) and 29 s (24 k-points, spin-polarised) on 4 vCPUs (Intel Xeon).", "Our DFT code, r²SCAN+rVV10 relaxation, 2 runs (12 atoms): 15 s (72 k-points, 2 steps) and 24 s (24 k-points, 8 steps) on 16 vCPUs (Intel Xeon).", "Our DFT code, r²SCAN+rVV10 single point with band energies (12 atoms, 24 k-points, bands at 60 k-points): 18 s on 16 vCPUs (Intel Xeon).", "Our DFT code, r²SCAN+rVV10 single point with band energies (12 atoms, 24 k-points, bands at 5 k-points): 20 s on 4 vCPUs (Intel Xeon).", "Our DFT code, r²SCAN+rVV10+SOC single point with band energies, 2 runs (12 atoms, 12 k-points): 14 s (bands at 10 k-points) and 26 s (with a search for the band edges over many further k-points) on 16 vCPUs (Intel Xeon).", "Together these used 31 vCPU-minutes."]}}